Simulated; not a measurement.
{"formula": "C10H14", "space_group": "P2_1/c", "property": "electric field gradients and quadrupole couplings", "method": {"name": "r²SCAN+rVV10", "program": "dft", "known_error": "In our tests on 74 crystals, 83 quadrupole couplings of various elements lay typically 10% from the measured ones, and within 25% four times in five, though small ones can be far off."}, "notes": ["The gradients are for atoms at rest. Vzz is the tensor's principal value of largest size. A coupling is the size of eQVzz/h, for the isotope's tabulated quadrupole moment Q (Stone, IAEA, INDC(NDS)-0833, 2021). A site's number counts its element's sites in the structure's order.", "Our tests had no ²H. Where water or a CH₃, NH₃ or NH₄ group turns, a measured coupling is an average, and can be far smaller.", "The remaining notes are on the crystal's structure and ground state.", "In a crystal of molecules, the gap in r²SCAN+rVV10 was typically 35 to 45% narrower than by G₀W₀ in our tests."], "structure": {"cell": {"a": 8.532, "b": 5.988, "c": 8.374, "beta": 110.53}, "sites": [["C", "4e", -0.0049, 0.1985, 0.4138], ["C", "4e", 0.134, 0.5445, 0.1537], ["C", "4e", 0.127, 0.1542, 0.5644], ["C", "4e", 0.2742, 0.592, 0.3189], ["C", "4e", 0.3903, 0.7216, 0.8032], ["H", "4e", -0.0074, 0.1457, 0.8468], ["H", "4e", 0.221, 0.6399, 0.4156], ["H", "4e", 0.2258, 0.2768, 0.6141], ["H", "4e", 0.3462, 0.0609, 0.8642], ["H", "4e", 0.3212, 0.5653, 0.7659], ["H", "4e", 0.445, 0.7373, 0.2068], ["H", "4e", 0.4924, 0.6924, 0.9239]], "relaxed_in": "r²SCAN+rVV10", "starting_structure": "a measured one from the Crystallography Open Database"}, "values": {"sites": {"C1": {"Vzz_1e21_V_per_m2": 2.83, "asymmetry": 0.12}, "C2": {"Vzz_1e21_V_per_m2": 2.85, "asymmetry": 0.29}, "C3": {"Vzz_1e21_V_per_m2": 2.7, "asymmetry": 0.26}, "C4": {"Vzz_1e21_V_per_m2": -0.69, "asymmetry": 0.54}, "C5": {"Vzz_1e21_V_per_m2": 0.59, "asymmetry": 0.07}, "H1": {"Vzz_1e21_V_per_m2": 2.85, "asymmetry": 0.07, "Vzz_axis": "towards a neighbouring C", "isotope": "2H", "quadrupole_coupling_size_MHz": 0.197, "highest_NQR_line_MHz": 0.151}, "H2": {"Vzz_1e21_V_per_m2": 2.68, "asymmetry": 0.02, "Vzz_axis": "towards a neighbouring C", "isotope": "2H", "quadrupole_coupling_size_MHz": 0.185, "highest_NQR_line_MHz": 0.14}, "H3": {"Vzz_1e21_V_per_m2": 2.9, "asymmetry": 0.07, "Vzz_axis": "towards a neighbouring C", "isotope": "2H", "quadrupole_coupling_size_MHz": 0.201, "highest_NQR_line_MHz": 0.154}, "H4": {"Vzz_1e21_V_per_m2": 2.77, "asymmetry": 0.03, "Vzz_axis": "towards a neighbouring C", "isotope": "2H", "quadrupole_coupling_size_MHz": 0.191, "highest_NQR_line_MHz": 0.145}, "H5": {"Vzz_1e21_V_per_m2": 2.83, "asymmetry": 0.03, "Vzz_axis": "towards a neighbouring C", "isotope": "2H", "quadrupole_coupling_size_MHz": 0.195, "highest_NQR_line_MHz": 0.148}, "H6": {"Vzz_1e21_V_per_m2": 2.82, "asymmetry": 0.02, "Vzz_axis": "towards a neighbouring C", "isotope": "2H", "quadrupole_coupling_size_MHz": 0.195, "highest_NQR_line_MHz": 0.147}, "H7": {"Vzz_1e21_V_per_m2": 2.81, "asymmetry": 0.02, "Vzz_axis": "towards a neighbouring C", "isotope": "2H", "quadrupole_coupling_size_MHz": 0.194, "highest_NQR_line_MHz": 0.147}}}, "ground_state": {"method": "r²SCAN+rVV10", "program": "dft", "energy_above_hull_meV_per_atom": 83, "magnetic_order": "none"}, "notes_on_the_results": {"notes": ["The remaining notes are on the crystal's structure and ground state.", "Its volume ends 11% smaller and its cell's c ends 7% shorter than in the measured structure from which it began. The calculation leaves out thermal and zero-point expansion."]}, "run_times": {"this_property": ["r²SCAN+rVV10 single point with electric field gradients (48 atoms, 96 k-points): 8 s on 16 vCPUs (AMD EPYC)."]}}